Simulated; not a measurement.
{"formula": "Ba3InNb2O9", "space_group": "P-3m1", "property": "altermagnetism and spin splitting", "method": {"name": "r²SCAN", "program": "dft", "known_error": "Its classing of a given order agreed with a second analysis for all 137 antiferromagnets in our tests, so it is as sure as the calculated order and structure."}, "notes": ["These values belong to the calculated collinear order, which may well not be the real one, and another order would have others.", "In the calculated order, spins are parallel out to 5.85 Å, and opposed in all of the Nb–Nb pairs at 5.88 Å and in 2/5 at 7.16 Å. The real crystal's pattern can be another.", "The remaining notes are on the crystal's structure and ground state.", "Without a U, r²SCAN can turn an insulating oxide or halide with moments into a metal.", "r²SCAN can give a metal moments that are too large, or that the real one lacks, and can choose the wrong order."], "caution": "The crystal's structure or ground state is in some doubt; see the notes after the results.", "structure": {"cell": {"a": 5.853, "c": 7.169}, "sites": [["Ba", "1a", 0, 0, 0], ["Ba", "2d", "1/3", "2/3", 0.3374], ["In", "1b", 0, 0, 0.5], ["Nb", "2d", "1/3", "2/3", 0.8354], ["O", "3e", 0.5, 0, 0], ["O", "6i", 0.1725, 0.8275, 0.6761]], "relaxed_in": "r²SCAN", "starting_structure": "a calculated one from the Alexandria database"}, "values": {"is_altermagnet": false, "largest_spin_moment_within_a_sphere_μB": 0.23}, "ground_state": {"method": "r²SCAN", "program": "dft", "energy_above_hull_meV_per_atom": 50, "magnetic_order": "antiferromagnetic", "kind_of_order_is_decided_in_this_method": false}, "notes_on_the_results": {"notes": ["It isn't an altermagnet, since a translation takes one spin's atoms to the other's, which makes the two spins' bands the same at every k-point. None of the orders that were searched is one.", "The remaining notes are on the crystal's structure and ground state.", "The magnetic order is undecided, since the lowest states are too close to rank with confidence.", "The Nb ions lie on a symmetry axis and, by a rough count from the net moment, may have their d level partly filled, and no run started from a Jahn–Teller distortion that alternates from ion to ion. So r²SCAN could have missed a gap that needs such a distortion, or an order of the orbitals or charges.", "The ground state's Fermi level lies about 0.3 eV above a gap of about 3.2 eV, with 2 electrons between them for every 30 atoms."]}}